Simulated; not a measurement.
{"material": "amorphous SiO₂/largely crystalline HfO₂ with an oxide layer of 75% Po and 25% In", "family": "dipole layers between amorphous silica and largely crystalline hafnia", "design": {"dopant": "Po", "codopant": "In", "share": 25}, "added_cations_1e14_per_cm2": {"In": 1.81, "Po": 5.44}, "method": "Learned potentials made this structure. NEP89 quenched the two films, and PET-MAD relaxed them, and then, with every mass set to 25 u, melted the middle of the stack at 5000 K, held it at 3200 K for 4.5 ps, cooled it to 1400 K in 9 ps and then to 100 K, and relaxed it. r²SCAN at 500 eV (PAW, Γ point, dipole correction) then relaxed it for up to 12 steps, towards 0.12 eV/Å. Atoms tagged 0 stayed where the potentials put them, and those tagged 2 moved as one body. The undoped stacks' and crystalline oxides' values were calculated beforehand in the DFT code, with the same PAW files. A threshold shift is the vacuum step of a blank, which is the same stack with a layer of HfO₂, less this stack's.", "check_against_measurements": "This method missed its check: for six elements, differences between mean shifts were 0.32 V off, where 0.25 was allowed and predicting no change gives 0.44. That supports a large change's direction, and not its size. The other quantities are unchecked. No measured shift was compared for In. No measured shift was compared for Po.", "limits": "There is no silicon channel, gate metal or fixed charge, and the layer was put at the interface by hand. The potentials have no explicit long-range electrostatics. PET-MAD's energies favour large dipoles more than r²SCAN's do, so it probably exaggerates differences between layers. The slab's free faces can set its gap. The melt's height is fixed by an assumed volume for each oxide, which the added thickness mostly repeats.", "note": "This is one small glass. Its step scatters from glass to glass by 0.6 to 1.2 V, depending on the layer, so only the mean of many is a prediction. A state's shares are as the DFT code divides it among the atoms, and another division would give other shares.", "zero_of_the_shifts": "The blank only adds HfO₂ to HfO₂, which should shift nothing, yet its vacuum step lies 0.26 ± 0.05 V from that of the stack with no layer, for an unknown cause. So the zero of these shifts is unsure by about that much, and those from the blank were mostly more negative than the measured ones.", "threshold_shift_of_all_cells_V": {"mean": -0.716, "standard_error": 0.068, "cells": 125, "mean_from_the_stack_with_no_layer": -0.455}, "r2SCAN": {"vacuum_step_hafnia_less_silica_eV": -1.769, "slab_gap_eV": 2.863, "highest_filled_state_shares": {"O": 0.85, "Si": 0.02, "Hf": 0.0, "In": 0.0, "Po": 0.12}, "lowest_empty_state_shares": {"O": 0.44, "Si": 0.0, "Hf": 0.07, "In": 0.0, "Po": 0.48}, "threshold_shift_V": 0.667, "largest_force_left_eV_per_angstrom": 0.063, "dopants": {"In": {"effective_coordination_number": 4.2, "oxygen_bond_angstrom": 2.071, "share_of_its_oxygens_on_Si": 0.12, "share_of_its_oxygens_on_Hf": 0.75}, "Po": {"effective_coordination_number": 3.9, "oxygen_bond_angstrom": 2.106, "share_of_its_oxygens_on_Si": 0.27, "share_of_its_oxygens_on_Hf": 0.55}}, "Si_O_Si_bridges": 44, "oxygens_on_one_Si": 8, "O_O_bonds": 0}, "structure_from_the_learned_potentials": {"cell_angstrom": [10.5, 10.5, 29.0], "elements": "O Si O Si O O Si Si O Si O Si O O O O Si O O O O Si Si O O O Si O O O O O Si O O O O Si O O O O Si O O Si Si Si O O O Si O O Si O O O O O O Si Si O O O O O Si Si Si Si O O O O O Hf O Hf O Hf O O O O Hf O O O Hf O O O Hf Hf O O O O O Hf O O O Hf O O O O O Hf Hf Hf Hf Hf Hf O O Hf O O O O Hf Hf O Hf O O Hf O Hf O O O O Hf Hf Hf O O O O O O In Po O O O O O Po O Po O Po O O O Po O In O O Po", "tags": "11000111100000111010100001100110101010001001010000001100100111111111110012121112111122121221121111122122122212211212212221221212222211112212121111111111111111111111111", "positions_angstrom": [[2.001, 10.258, 13.065], [7.591, 3.699, 10.539], [5.775, 4.204, 5.331], [0.482, 7.724, 5.974], [7.397, 4.171, 7.341], [2.915, 3.718, 9.743], [5.848, 10.196, 10.803], [3.94, 7.172, 11.675], [5.811, 2.065, 13.959], [7.151, 4.893, 5.894], [1.87, 5.605, 8.209], [2.647, 4.184, 8.22], [4.549, 8.046, 6.232], [10.038, 4.964, 7.205], [6.994, 2.655, 9.433], [7.148, 5.123, 9.923], [6.336, 6.484, 9.64], [0.224, 9.252, 5.43], [7.441, 7.687, 9.554], [6.677, 8.81, 7.345], [5.547, 1.127, 11.467], [1.114, 0.074, 5.882], [10.056, 5.0, 5.574], [2.691, 8.866, 8.135], [0.391, 0.531, 7.25], [1.814, 3.887, 12.131], [2.988, 3.186, 11.27], [0.072, 7.45, 7.549], [1.223, 1.496, 5.101], [10.149, 5.993, 9.707], [0.411, 1.328, 11.804], [8.544, 4.627, 5.07], [3.0, 9.019, 9.732], [0.797, 4.043, 5.094], [2.882, 1.588, 11.276], [3.434, 2.932, 5.385], [6.896, 10.273, 9.564], [5.918, 7.465, 6.863], [4.088, 4.281, 7.484], [10.306, 6.548, 5.092], [4.158, 8.386, 12.692], [8.363, 1.619, 7.435], [0.286, 5.98, 8.23], [9.148, 3.249, 10.797], [2.669, 10.062, 5.935], [5.632, 2.44, 12.393], [9.507, 0.617, 8.058], [7.537, 9.067, 8.69], [5.611, 6.534, 8.155], [2.092, 7.518, 5.922], [8.942, 9.605, 8.162], [4.738, 3.371, 6.288], [8.404, 0.942, 11.892], [9.845, 1.111, 9.533], [7.131, 2.637, 7.825], [1.788, 3.089, 7.347], [8.658, 5.793, 11.949], [5.706, 2.26, 7.058], [6.842, 6.506, 5.926], [5.377, 9.953, 16.119], [4.486, 9.618, 10.096], [9.549, 1.668, 11.002], [1.767, 5.359, 12.812], [5.325, 6.651, 10.922], [4.399, 3.436, 12.031], [2.947, 7.556, 10.436], [6.568, 9.245, 11.943], [1.839, 9.944, 10.388], [1.778, 0.482, 11.634], [9.877, 6.586, 11.211], [1.808, 2.898, 5.71], [3.081, 8.616, 6.57], [0.156, 8.719, 18.558], [2.029, 9.051, 23.926], [9.626, 8.182, 11.206], [5.529, 9.049, 23.922], [8.522, 4.866, 14.752], [0.578, 7.101, 19.899], [1.82, 9.844, 15.862], [3.78, 2.651, 23.488], [10.434, 4.642, 17.285], [3.849, 1.456, 19.796], [7.214, 10.118, 18.299], [3.904, 5.588, 17.925], [3.782, 4.121, 22.098], [7.281, 4.12, 22.106], [5.281, 1.559, 15.939], [2.038, 6.608, 23.871], [1.492, 6.479, 18.163], [0.279, 4.124, 22.11], [7.278, 2.647, 23.493], [5.674, 6.178, 15.286], [4.324, 0.89, 17.91], [9.028, 6.607, 23.878], [3.68, 6.975, 19.682], [0.172, 1.292, 19.643], [2.137, 8.083, 20.383], [5.072, 3.449, 16.698], [2.044, 5.502, 20.274], [2.033, 3.8, 23.918], [7.283, 1.395, 21.907], [5.234, 9.569, 18.077], [3.787, 6.649, 21.912], [0.272, 1.398, 21.912], [0.58, 0.869, 17.758], [5.532, 5.238, 22.394], [0.277, 9.369, 22.113], [7.282, 6.647, 21.916], [3.433, 3.318, 19.266], [3.778, 9.369, 22.106], [9.027, 3.798, 23.926], [5.302, 4.062, 18.589], [1.811, 4.358, 18.391], [3.78, 7.9, 23.499], [1.769, 8.211, 17.063], [0.279, 7.903, 23.506], [9.029, 5.239, 22.402], [2.056, 0.592, 20.199], [5.53, 1.355, 23.858], [7.279, 7.899, 23.502], [3.778, 1.394, 21.907], [9.099, 0.079, 20.326], [7.281, 9.367, 22.108], [5.531, 6.605, 23.872], [1.509, 1.51, 16.131], [0.278, 2.651, 23.496], [5.392, 0.038, 20.21], [5.53, 10.483, 22.389], [0.281, 6.65, 21.921], [9.027, 9.05, 23.93], [2.028, 10.486, 22.395], [5.527, 3.797, 23.919], [7.139, 6.56, 19.704], [7.318, 1.833, 16.233], [9.127, 5.732, 20.204], [2.217, 3.222, 16.802], [2.027, 1.359, 23.863], [9.028, 10.487, 22.396], [7.319, 0.999, 19.76], [2.032, 5.24, 22.396], [7.139, 4.969, 18.457], [9.025, 1.356, 23.869], [5.885, 2.485, 19.622], [5.364, 5.48, 20.243], [10.41, 2.094, 15.188], [0.713, 6.313, 12.086], [9.077, 4.165, 18.694], [7.264, 5.872, 13.545], [10.363, 7.648, 16.149], [3.274, 5.967, 12.564], [8.555, 10.401, 14.662], [3.396, 1.217, 15.077], [6.895, 3.417, 11.992], [9.047, 8.992, 17.249], [5.593, 7.849, 19.361], [8.504, 9.316, 12.68], [0.57, 3.247, 19.464], [8.457, 1.912, 14.57], [1.441, 5.256, 14.391], [7.985, 7.664, 14.043], [3.456, 8.51, 18.185], [3.427, 9.604, 14.4], [8.715, 2.241, 19.123], [10.26, 5.648, 15.513], [2.957, 7.336, 15.691], [8.206, 7.505, 18.266], [3.909, 5.446, 15.719]]}, "structure_after_r2SCAN": {"cell_angstrom": [10.5, 10.5, 29.0], "elements": "O Si O Si O O Si Si O Si O Si O O O O Si O O O O Si Si O O O Si O O O O O Si O O O O Si O O O O Si O O Si Si Si O O O Si O O Si O O O O O O Si Si O O O O O Si Si Si Si O O O O O Hf O Hf O Hf O O O O Hf O O O Hf O O O Hf Hf O O O O O Hf O O O Hf O O O O O Hf Hf Hf Hf Hf Hf O O Hf O O O O Hf Hf O Hf O O Hf O Hf O O O O Hf Hf Hf O O O O O O In Po O O O O O Po O Po O Po O O O Po O In O O Po", "tags": "11000111100000111010100001100110101010001001010000001100100111111111110012121112111122121221121111122122122212211212212221221212222211112212121111111111111111111111111", "positions_angstrom": [[2.03, 10.163, 12.926], [7.592, 3.74, 10.501], [5.775, 4.204, 5.331], [0.482, 7.724, 5.974], [7.397, 4.171, 7.341], [2.926, 3.761, 9.748], [5.82, 10.246, 10.757], [3.957, 7.175, 11.646], [5.892, 2.059, 13.797], [7.151, 4.893, 5.894], [1.87, 5.605, 8.209], [2.647, 4.184, 8.22], [4.549, 8.046, 6.232], [10.038, 4.964, 7.205], [7.005, 2.668, 9.429], [7.204, 5.164, 9.878], [6.343, 6.493, 9.619], [0.224, 9.252, 5.43], [7.428, 7.71, 9.574], [6.677, 8.81, 7.345], [5.45, 1.204, 11.329], [1.114, 0.074, 5.882], [10.056, 5.0, 5.574], [2.691, 8.866, 8.135], [0.391, 0.531, 7.25], [1.696, 3.975, 12.067], [2.885, 3.222, 11.264], [0.072, 7.45, 7.549], [1.223, 1.496, 5.101], [10.131, 6.031, 9.694], [0.264, 1.2, 11.851], [8.544, 4.627, 5.07], [2.974, 9.038, 9.716], [0.797, 4.043, 5.094], [2.693, 1.642, 11.223], [3.434, 2.932, 5.385], [6.873, 10.288, 9.526], [5.918, 7.465, 6.863], [4.088, 4.281, 7.484], [10.306, 6.548, 5.092], [4.244, 8.319, 12.717], [8.363, 1.619, 7.435], [0.286, 5.98, 8.23], [9.137, 3.297, 10.822], [2.669, 10.062, 5.935], [5.582, 2.493, 12.279], [9.507, 0.617, 8.058], [7.537, 9.067, 8.69], [5.611, 6.534, 8.155], [2.092, 7.518, 5.922], [8.942, 9.605, 8.162], [4.738, 3.371, 6.288], [8.263, 1.022, 11.774], [9.857, 1.171, 9.512], [7.131, 2.637, 7.825], [1.788, 3.089, 7.347], [8.68, 5.955, 11.938], [5.706, 2.26, 7.058], [6.842, 6.506, 5.926], [5.38, 10.146, 15.86], [4.451, 9.64, 10.1], [9.488, 1.696, 10.97], [1.712, 5.464, 12.723], [5.33, 6.632, 10.898], [4.271, 3.423, 12.083], [2.947, 7.587, 10.443], [6.541, 9.355, 11.942], [1.774, 9.954, 10.3], [1.682, 0.452, 11.572], [9.867, 6.736, 11.148], [1.808, 2.898, 5.71], [3.081, 8.616, 6.57], [0.12, 8.932, 18.276], [2.089, 9.323, 23.596], [9.597, 8.326, 11.127], [5.589, 9.32, 23.592], [8.412, 5.061, 14.651], [0.61, 7.33, 19.58], [1.923, 10.097, 15.625], [3.84, 2.923, 23.158], [10.446, 4.919, 16.998], [3.886, 1.742, 19.487], [7.257, 10.365, 17.984], [3.936, 5.872, 17.615], [3.842, 4.393, 21.767], [7.341, 4.391, 21.776], [5.24, 1.79, 15.739], [2.098, 6.88, 23.54], [1.53, 6.728, 17.814], [0.339, 4.396, 21.779], [7.338, 2.918, 23.162], [5.66, 6.439, 15.104], [4.311, 1.118, 17.617], [9.088, 6.879, 23.547], [3.717, 7.231, 19.386], [0.23, 1.537, 19.335], [2.164, 8.337, 20.041], [5.052, 3.744, 16.351], [2.093, 5.765, 19.938], [2.093, 4.071, 23.588], [7.343, 1.666, 21.576], [5.269, 9.799, 17.833], [3.847, 6.921, 21.582], [0.332, 1.67, 21.581], [0.664, 1.066, 17.472], [5.592, 5.51, 22.064], [0.337, 9.641, 21.782], [7.342, 6.919, 21.585], [3.474, 3.589, 18.944], [3.838, 9.641, 21.775], [9.087, 4.07, 23.596], [5.336, 4.327, 18.251], [1.829, 4.603, 18.067], [3.84, 8.172, 23.168], [1.749, 8.522, 16.847], [0.339, 8.174, 23.175], [9.089, 5.511, 22.072], [2.114, 0.846, 19.887], [5.59, 1.627, 23.528], [7.339, 8.171, 23.172], [3.838, 1.666, 21.576], [9.15, 0.328, 19.993], [7.341, 9.638, 21.777], [5.591, 6.877, 23.541], [1.56, 1.742, 15.832], [0.338, 2.923, 23.166], [5.439, 0.306, 19.88], [5.59, 10.755, 22.059], [0.341, 6.922, 21.59], [9.087, 9.322, 23.6], [2.088, 10.758, 22.064], [5.587, 4.069, 23.588], [7.178, 6.813, 19.361], [7.314, 2.097, 16.089], [9.178, 6.035, 19.856], [2.236, 3.472, 16.49], [2.087, 1.631, 23.532], [9.088, 10.758, 22.065], [7.376, 1.261, 19.431], [2.092, 5.512, 22.066], [7.176, 5.213, 18.129], [9.085, 1.628, 23.539], [5.929, 2.735, 19.244], [5.424, 5.731, 19.907], [10.373, 2.248, 14.993], [0.73, 6.492, 12.004], [9.1, 4.415, 18.384], [7.214, 6.11, 13.444], [10.39, 7.991, 15.815], [3.269, 5.967, 12.523], [8.494, 10.585, 14.54], [3.44, 1.478, 14.833], [6.795, 3.528, 11.903], [9.026, 9.247, 16.932], [5.634, 8.113, 19.092], [8.495, 9.471, 12.615], [0.613, 3.493, 19.15], [8.418, 2.108, 14.427], [1.386, 5.428, 14.298], [8.037, 7.829, 14.024], [3.5, 8.752, 17.887], [3.536, 9.703, 14.26], [8.777, 2.49, 18.81], [10.157, 5.979, 15.277], [2.968, 7.676, 15.385], [8.13, 7.724, 17.807], [3.877, 5.74, 15.468]]}, "run_times": ["melt and quench of 2 cells with the learned potential PET-MAD, 64 runs (167 atoms): 2,156 to 4,934 s each on 4 vCPUs (AMD EPYC, Intel Xeon).", "r²SCAN relaxation, 125 runs (167 atoms): 555 to 2,486 s each on 16 vCPUs (AMD EPYC, Intel Xeon).", "HSE06 single point, 4 runs (167 atoms): 668 to 1,699 s each on 16 vCPUs (AMD EPYC, Intel Xeon)."]}